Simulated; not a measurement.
{"formula": "CaCuZn", "space_group": "Imm2", "property": "electric field gradients and quadrupole couplings", "method": {"name": "r²SCAN", "program": "dft", "known_error": "In our tests on 74 crystals, 83 quadrupole couplings of various elements lay typically 10% from the measured ones, and within 25% four times in five, though small ones can be far off."}, "notes": ["The gradients are for atoms at rest. Vzz is the tensor's principal value of largest size. A coupling is the size of eQVzz/h, for the isotope's tabulated quadrupole moment Q (Stone, IAEA, INDC(NDS)-0833, 2021). A site's number counts its element's sites in the structure's order."], "caution": "Some of these results are doubtful; see the notes after them.", "structure": {"cell": {"a": 4.41, "b": 7.261, "c": 7.275}, "sites": [["Ca", "2a", 0, 0, 0], ["Ca", "2b", 0, 0.5, 0.1055], ["Cu", "4d", 0, 0.1795, 0.3882], ["Zn", "4d", 0, 0.312, 0.7151]], "relaxed_in": "r²SCAN", "starting_structure": "a calculated one from the Open Quantum Materials Database"}, "values": {"sites": {"Ca1": {"Vzz_1e21_V_per_m2": -0.35, "asymmetry": 0.81, "isotope": "43Ca", "quadrupole_coupling_size_MHz": 0.341, "highest_NQR_line_MHz": 0.068}, "Ca2": {"Vzz_1e21_V_per_m2": 0.85, "asymmetry": 0.01, "isotope": "43Ca", "quadrupole_coupling_size_MHz": 0.837, "highest_NQR_line_MHz": 0.179}, "Cu": {"Vzz_1e21_V_per_m2": 1.31, "asymmetry": 0.67, "Vzz_axis": "at 64° to its shortest bond (to Zn)", "isotope": "63Cu", "quadrupole_coupling_size_MHz": 6.96, "highest_NQR_line_MHz": 3.73}, "Zn": {"Vzz_1e21_V_per_m2": 1.77, "asymmetry": 0.28, "isotope": "67Zn", "quadrupole_coupling_size_MHz": 5.21, "highest_NQR_line_MHz": 1.54}}}, "ground_state": {"method": "r²SCAN", "program": "dft", "energy_above_hull_meV_per_atom": 18, "magnetic_order": "none"}, "notes_on_the_results": {"notes": ["By Löwdin's projections, Cu's d orbitals hold 9.80 electrons, and dxy + dx²−y² − (dxz + dyz)/2 − dz² is 0.00, with z along the axis of Vzz. These counts move charge from anions to cations, so they compare only between sites with like neighbours, and to about 0.03 electron. A positive imbalance makes Vzz more positive, but uneven p orbitals, which aren't counted, often outweigh it.", "At Ca1, Ca2 and Zn, a coarser mesh of k-points may change the gradient by up to a quarter, or by 0.04 × 10²¹ V/m² where it is small.", "Where the asymmetry is near 1, Vzz's sign and axis say little."]}, "run_times": {"this_property": ["r²SCAN single point with electric field gradients, 2 runs (6 atoms): 16 s (4,000 k-points) and 26 s (2,048 k-points) on 16 vCPUs.", "r²SCAN single point (6 atoms, 768 k-points): 38 s on 4 vCPUs (Intel Xeon).", "Together these used 14 vCPU-minutes."]}}